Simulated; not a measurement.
{"material": "amorphous SiO₂/largely crystalline HfO₂ with an oxide layer of 75% Pa and 25% Eu", "family": "dipole layers between amorphous silica and largely crystalline hafnia", "design": {"dopant": "Pa", "codopant": "Eu", "share": 25}, "added_cations_1e14_per_cm2": {"Eu": 1.81, "Pa": 5.44}, "method": "Learned potentials made this structure. NEP89 quenched the two films, and PET-MAD relaxed them, and then, with every mass set to 25 u, melted the middle of the stack at 5000 K, held it at 3200 K for 4.5 ps, cooled it to 1400 K in 9 ps and then to 100 K, and relaxed it. r²SCAN in VASP at 420 eV (PAW, Γ point, dipole correction) then relaxed it for up to 12 steps, towards 0.12 eV/Å. Atoms tagged 0 stayed where the potentials put them, and those tagged 2 moved as one body. A threshold shift is the vacuum step of a blank, which is the same stack with a layer of HfO₂, less this stack's. The learned potential is poor for open 4f shells, so it melted Y in place of Eu, and only the DFT relaxation tells the two apart. There Eu is trivalent, with its 4f electrons held in the core, so their levels are left out of the gap. Our DFT code has no PAW file of Eu, Gd or Yb with 4f in the core, so VASP calculated these cells. The undoped ones are our DFT code's.", "check_against_measurements": "This method missed its check: for six elements, differences between mean shifts were 0.32 V off, where 0.25 was allowed and predicting no change gives 0.44. That supports a large change's direction, and not its size. The other quantities are unchecked. No measured shift was compared for Eu. No measured shift was compared for Pa.", "limits": "There is no silicon channel, gate metal or fixed charge, and the layer was put at the interface by hand. The potentials have no explicit long-range electrostatics. PET-MAD's energies favour large dipoles more than r²SCAN's do, so it probably exaggerates differences between layers. The slab's free faces can set its gap. The melt's height is fixed by an assumed volume for each oxide, which the added thickness mostly repeats.", "note": "This is one small glass. Its step scatters from glass to glass by 0.6 to 1.2 V, depending on the layer, so only the mean of many is a prediction. A state's shares are of its weight inside VASP's PAW spheres, and another division would give other shares.", "zero_of_the_shifts": "The blank only adds HfO₂ to HfO₂, which should shift nothing, yet its vacuum step lies 0.26 ± 0.05 V from that of the stack with no layer, for an unknown cause. So the zero of these shifts is unsure by about that much, and those from the blank were mostly more negative than the measured ones.", "threshold_shift_of_all_cells_V": {"mean": -0.34, "standard_error": 0.055, "cells": 128, "mean_from_the_stack_with_no_layer": -0.075}, "r2SCAN": {"vacuum_step_hafnia_less_silica_eV": -2.296, "slab_gap_eV": 2.481, "highest_filled_state_shares": {"O": 0.87, "Si": 0.01, "Hf": 0.0, "Pa": 0.01, "Eu": 0.11}, "lowest_empty_state_shares": {"O": 0.02, "Si": 0.0, "Hf": 0.0, "Pa": 0.98, "Eu": 0.0}, "threshold_shift_V": 0.621, "largest_force_left_eV_per_angstrom": 0.1, "dopants": {"Eu": {"effective_coordination_number": 4.49, "oxygen_bond_angstrom": 2.272, "share_of_its_oxygens_on_Si": 0.78, "share_of_its_oxygens_on_Hf": 0.0}, "Pa": {"effective_coordination_number": 5.67, "oxygen_bond_angstrom": 2.203, "share_of_its_oxygens_on_Si": 0.22, "share_of_its_oxygens_on_Hf": 0.59}}, "Si_O_Si_bridges": 42, "oxygens_on_one_Si": 12, "O_O_bonds": 0}, "structure_from_the_learned_potentials": {"cell_angstrom": [10.5, 10.5, 30.0], "elements": "O O O Si O O O Si Si Si O O O O Si O O O O O O O O O O Si Si O O O Si Si O Si O O Si O O O Si Si Si O Si O O Si O O O O O O O O Si O Si O O Si Si O Si O Si Si O Si O O O Hf O O Hf O O Hf O O O Hf O O Hf Hf Hf O O Hf Hf O O O Hf Hf O O O O O O O Hf O Hf Hf Hf O O O O O O O Hf O O Hf O O Hf O Hf O O O Hf Hf O Hf O O O O O O O O Hf Hf O O O O O Pa O O Pa O O Pa O O O Pa Pa O Eu O Eu O O O O O Pa", "tags": "10011101101011011000001010011010111000100000101001110010001011000011011122122111111212222111221121222212211112121222111122112111111121211222212111111111111111111111111111", "positions_angstrom": [[5.664, 0.148, 15.833], [8.244, 7.063, 5.249], [1.873, 1.411, 7.068], [2.201, 4.294, 13.615], [8.025, 2.114, 16.645], [2.399, 6.278, 10.242], [1.326, 9.439, 7.337], [6.591, 5.878, 10.761], [9.666, 2.742, 9.639], [7.905, 9.722, 8.544], [6.71, 1.903, 12.063], [9.821, 8.393, 6.527], [6.93, 7.348, 11.317], [1.786, 1.091, 18.788], [4.308, 3.884, 6.457], [3.458, 0.532, 11.75], [5.758, 3.111, 9.924], [9.495, 9.501, 8.874], [7.973, 9.884, 5.334], [5.726, 4.216, 5.734], [7.394, 2.097, 5.601], [3.8, 10.243, 7.562], [0.474, 1.362, 13.382], [7.485, 3.846, 7.65], [7.236, 5.826, 9.275], [7.238, 3.66, 6.038], [0.405, 1.994, 6.817], [0.046, 2.417, 10.955], [4.966, 5.822, 10.829], [1.698, 5.361, 7.804], [3.437, 5.387, 11.071], [2.68, 9.256, 8.185], [3.302, 3.874, 10.524], [3.402, 9.559, 11.112], [8.17, 2.288, 10.035], [7.784, 0.582, 7.663], [1.443, 4.853, 6.274], [3.001, 4.612, 5.763], [3.019, 5.422, 12.653], [8.394, 4.509, 5.259], [8.338, 4.94, 8.508], [3.43, 1.327, 7.458], [1.965, 6.646, 8.743], [0.536, 7.417, 8.8], [6.323, 8.874, 11.154], [4.382, 4.26, 8.061], [9.501, 4.349, 9.461], [0.031, 8.687, 7.93], [7.431, 8.528, 7.506], [2.451, 9.594, 9.759], [2.894, 8.589, 12.309], [6.301, 9.43, 12.678], [0.649, 3.451, 6.181], [0.347, 5.81, 5.47], [7.178, 9.666, 9.985], [4.195, 2.248, 6.37], [9.213, 5.822, 5.785], [9.158, 5.789, 7.412], [6.988, 2.974, 10.899], [9.852, 1.128, 5.937], [8.013, 0.595, 14.133], [7.5, 1.99, 13.458], [8.248, 0.815, 6.11], [3.086, 7.684, 8.124], [8.273, 8.459, 6.09], [10.147, 2.132, 8.213], [9.914, 8.068, 14.585], [4.293, 3.321, 9.38], [3.798, 1.894, 8.93], [10.426, 2.644, 12.569], [10.278, 3.429, 16.03], [4.821, 8.936, 10.57], [9.149, 1.02, 22.475], [5.225, 9.857, 23.176], [1.211, 8.9, 17.729], [3.952, 2.714, 24.374], [5.424, 6.177, 22.863], [6.175, 2.875, 20.557], [9.473, 7.942, 21.995], [9.58, 8.684, 17.334], [7.409, 5.193, 19.13], [5.086, 4.253, 18.227], [6.47, 2.679, 14.465], [2.845, 7.74, 24.12], [3.848, 2.175, 20.359], [1.057, 4.39, 22.68], [5.318, 2.644, 22.833], [7.779, 0.977, 24.012], [0.387, 6.386, 22.663], [0.773, 3.987, 12.903], [5.91, 7.623, 18.805], [6.568, 0.663, 20.192], [2.605, 4.393, 23.983], [3.406, 9.694, 24.568], [8.875, 3.669, 22.194], [7.152, 6.982, 21.756], [10.486, 2.588, 22.94], [1.372, 8.234, 19.647], [6.024, 8.125, 23.665], [6.873, 5.965, 24.361], [3.811, 4.297, 22.338], [6.339, 4.363, 22.456], [5.931, 0.997, 18.337], [8.739, 9.498, 23.974], [1.15, 8.335, 23.21], [4.424, 4.122, 20.117], [1.267, 6.448, 20.848], [4.406, 7.976, 20.234], [8.071, 3.734, 20.321], [8.0, 7.599, 23.535], [8.246, 7.04, 17.757], [9.148, 2.647, 24.493], [0.828, 2.465, 20.891], [1.474, 2.723, 24.546], [1.575, 6.148, 24.424], [1.129, 0.731, 23.005], [4.872, 6.041, 20.766], [8.173, 7.032, 19.921], [5.46, 9.624, 21.075], [9.846, 8.031, 19.302], [10.236, 9.827, 22.412], [3.878, 7.767, 22.462], [10.007, 7.108, 15.96], [2.414, 0.964, 20.706], [6.162, 0.034, 24.751], [0.786, 4.647, 19.919], [7.48, 9.61, 19.272], [9.751, 3.436, 19.015], [2.97, 7.274, 19.156], [10.19, 1.362, 19.318], [6.222, 9.48, 17.618], [5.959, 7.929, 15.946], [7.911, 4.291, 23.859], [8.905, 2.828, 13.197], [6.442, 0.916, 22.447], [9.416, 5.519, 20.618], [3.705, 6.263, 16.898], [6.672, 2.73, 24.342], [9.303, 6.023, 23.871], [3.828, 0.918, 22.498], [4.03, 6.005, 24.382], [6.931, 9.326, 14.56], [2.704, 1.113, 24.144], [2.729, 9.454, 20.585], [3.724, 2.188, 16.786], [2.066, 5.246, 14.943], [2.971, 2.95, 13.982], [10.237, 9.513, 15.358], [9.803, 1.313, 15.642], [0.558, 7.644, 13.594], [1.417, 1.173, 15.848], [2.712, 10.445, 17.026], [0.247, 10.267, 20.532], [7.496, 4.926, 16.181], [5.926, 2.29, 16.464], [2.947, 9.528, 15.126], [7.92, 9.529, 16.487], [9.864, 0.361, 17.67], [9.34, 5.097, 16.997], [5.874, 6.116, 17.126], [8.346, 1.648, 20.071], [2.6, 0.82, 13.63], [4.185, 9.514, 18.138], [2.564, 7.508, 14.043], [8.39, 8.09, 14.082], [2.618, 4.255, 19.189], [4.9, 4.373, 15.781], [7.191, 4.517, 11.479], [0.576, 5.498, 18.102], [3.064, 4.315, 16.766]]}, "structure_after_r2SCAN": {"cell_angstrom": [10.5, 10.5, 30.0], "elements": "O O O Si O O O Si Si Si O O O O Si O O O O O O O O O O Si Si O O O Si Si O Si O O Si O O O Si Si Si O Si O O Si O O O O O O O O Si O Si O O Si Si O Si O Si Si O Si O O O Hf O O Hf O O Hf O O O Hf O O Hf Hf Hf O O Hf Hf O O O Hf Hf O O O O O O O Hf O Hf Hf Hf O O O O O O O Hf O O Hf O O Hf O Hf O O O Hf Hf O Hf O O O O O O O O Hf Hf O O O O O Pa O O Pa O O Pa O O O Pa Pa O Eu O Eu O O O O O Pa", "tags": "10011101101011011000001010011010111000100000101001110010001011000011011122122111111212222111221121222212211112121222111122112111111121211222212111111111111111111111111111", "positions_angstrom": [[6.121, 0.288, 15.853], [8.244, 7.063, 5.249], [1.873, 1.411, 7.068], [2.42, 4.415, 13.624], [8.479, 2.156, 16.574], [2.416, 6.287, 10.244], [1.326, 9.439, 7.337], [6.641, 5.909, 10.756], [9.729, 2.771, 9.635], [7.905, 9.722, 8.544], [6.846, 1.929, 12.106], [9.821, 8.393, 6.527], [6.985, 7.36, 11.37], [2.232, 1.219, 18.736], [4.308, 3.884, 6.457], [3.723, 0.791, 11.537], [5.804, 3.062, 9.924], [9.495, 9.501, 8.874], [7.973, 9.884, 5.334], [5.726, 4.216, 5.734], [7.394, 2.097, 5.601], [3.8, 10.243, 7.562], [0.73, 1.494, 13.358], [7.485, 3.846, 7.65], [7.273, 5.864, 9.274], [7.238, 3.66, 6.038], [0.405, 1.994, 6.817], [0.211, 2.508, 10.903], [5.021, 5.879, 10.754], [1.698, 5.361, 7.804], [3.512, 5.426, 11.03], [2.68, 9.256, 8.185], [3.375, 3.895, 10.544], [3.522, 9.767, 11.059], [8.256, 2.295, 10.083], [7.784, 0.582, 7.663], [1.443, 4.853, 6.274], [3.001, 4.612, 5.763], [3.203, 5.534, 12.637], [8.394, 4.509, 5.259], [8.338, 4.94, 8.508], [3.43, 1.327, 7.458], [1.965, 6.646, 8.743], [0.536, 7.417, 8.8], [6.402, 8.892, 11.202], [4.382, 4.26, 8.061], [9.509, 4.369, 9.464], [0.031, 8.687, 7.93], [7.431, 8.528, 7.506], [2.516, 9.634, 9.768], [2.964, 9.075, 12.432], [6.452, 9.456, 12.736], [0.649, 3.451, 6.181], [0.347, 5.81, 5.47], [7.204, 9.675, 10.002], [4.195, 2.248, 6.37], [9.213, 5.822, 5.785], [9.158, 5.789, 7.412], [7.038, 2.979, 10.9], [9.852, 1.128, 5.937], [8.351, 0.668, 14.057], [7.779, 2.058, 13.405], [8.248, 0.815, 6.11], [3.086, 7.684, 8.124], [8.273, 8.459, 6.09], [10.147, 2.132, 8.213], [10.255, 8.146, 14.487], [4.335, 3.305, 9.381], [3.798, 1.894, 8.93], [10.661, 2.756, 12.506], [10.668, 3.504, 15.906], [4.876, 8.928, 10.668], [9.651, 1.158, 22.369], [5.728, 9.994, 23.07], [1.671, 9.043, 17.658], [4.454, 2.852, 24.267], [5.927, 6.315, 22.757], [6.633, 2.975, 20.505], [9.979, 8.083, 21.902], [10.036, 8.791, 17.267], [7.765, 5.323, 19.11], [5.518, 4.345, 18.148], [6.828, 2.77, 14.475], [3.347, 7.878, 24.014], [4.254, 2.34, 20.282], [1.559, 4.528, 22.574], [5.821, 2.782, 22.727], [8.281, 1.115, 23.905], [0.89, 6.524, 22.557], [1.007, 4.095, 12.878], [6.404, 7.75, 18.757], [7.106, 0.772, 20.14], [3.107, 4.531, 23.876], [3.908, 9.832, 24.462], [9.374, 3.805, 22.09], [7.656, 7.101, 21.668], [10.989, 2.726, 22.834], [1.822, 8.374, 19.558], [6.527, 8.263, 23.559], [7.376, 6.102, 24.254], [4.314, 4.435, 22.231], [6.842, 4.5, 22.35], [6.455, 1.098, 18.317], [9.241, 9.636, 23.867], [1.653, 8.473, 23.104], [4.89, 4.254, 20.057], [1.697, 6.566, 20.725], [4.854, 8.138, 20.137], [8.535, 3.879, 20.242], [8.502, 7.737, 23.428], [8.695, 7.093, 17.67], [9.65, 2.785, 24.386], [1.272, 2.595, 20.795], [1.976, 2.861, 24.439], [2.078, 6.286, 24.318], [1.631, 0.869, 22.898], [5.339, 6.184, 20.674], [8.607, 7.163, 19.816], [5.952, 9.756, 20.986], [10.315, 8.107, 19.19], [10.739, 9.965, 22.305], [4.381, 7.905, 22.355], [10.391, 7.208, 15.873], [2.865, 1.1, 20.657], [6.665, 0.172, 24.645], [1.248, 4.788, 19.788], [7.998, 9.69, 19.226], [10.207, 3.577, 18.888], [3.42, 7.416, 19.097], [10.663, 1.499, 19.212], [6.688, 9.597, 17.597], [6.395, 8.052, 15.973], [8.413, 4.428, 23.752], [9.135, 2.927, 13.092], [6.944, 1.054, 22.34], [9.863, 5.635, 20.453], [4.193, 6.349, 16.845], [7.175, 2.867, 24.235], [9.806, 6.161, 23.764], [4.331, 1.056, 22.391], [4.532, 6.143, 24.276], [7.269, 9.429, 14.549], [3.207, 1.251, 24.038], [3.175, 9.593, 20.512], [4.186, 2.278, 16.748], [2.338, 5.36, 14.971], [3.216, 3.093, 14.015], [10.652, 9.59, 15.236], [10.184, 1.332, 15.547], [0.856, 7.646, 13.484], [1.792, 1.227, 15.838], [3.186, 10.607, 17.005], [0.697, 10.395, 20.427], [7.906, 4.933, 16.237], [6.383, 2.434, 16.474], [3.393, 9.657, 15.145], [8.383, 9.625, 16.434], [10.312, 0.454, 17.597], [9.843, 5.153, 16.874], [6.355, 6.21, 17.122], [8.84, 1.804, 20.0], [2.923, 0.872, 13.529], [4.673, 9.637, 18.14], [2.89, 7.665, 14.056], [8.726, 8.225, 14.013], [3.092, 4.409, 19.132], [5.301, 4.445, 15.756], [7.208, 4.53, 11.466], [1.133, 5.525, 17.914], [3.485, 4.428, 16.701]]}, "run_times": ["melt and quench of 2 cells with the learned potential PET-MAD, 64 runs (170 atoms): 2,748 to 5,863 s each on 4 vCPUs (AMD EPYC, Intel Xeon).", "r²SCAN relaxation in VASP, 128 runs (170 atoms): 1,240 to 6,112 s each on 16 vCPUs (AMD EPYC, Intel Xeon).", "HSE06 single point in VASP, 4 runs (170 atoms): 1,778 to 3,280 s each on 16 vCPUs (AMD EPYC)."]}